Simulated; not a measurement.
{"formula": "ZrAgAuZn", "space_group": "F-43m", "property": "Mössbauer parameters", "of": {"nucleus": "197Au"}, "method": {"name": "r²SCAN", "program": "dft", "known_error": "In our tests on ten salts, and no alloy, its splittings missed the measured ones by 0.4 mm/s on average, and by as much where they were small."}, "notes": ["The parameters are for atoms at rest. They are calculated with harder PAW data than usual. Velocities are for the γ ray of 77.3 keV.", "The line was fitted to shifts from −1.47 to +2.45 mm/s, so one outside that range may be further off.", "The values leave out spin–orbit coupling."], "values": {"sites": {"Au": {"isomer_shift_mm_per_s": null, "quadrupole_splitting_mm_per_s": 0}}}, "structure": {"cell": {"a": 6.546}, "sites": [["Zr", "4a", 0, 0, 0], ["Ag", "4b", 0.5, 0.5, 0.5], ["Au", "4c", 0.25, 0.25, 0.25], ["Zn", "4d", 0.75, 0.75, 0.75]], "relaxed_in": "r²SCAN", "starting_structure": "a calculated one from the Open Quantum Materials Database"}, "ground_state": {"method": "r²SCAN", "program": "dft", "energy_above_hull_meV_per_atom": 83, "magnetic_order": "none"}, "notes_on_the_results": {"notes": ["At Au the isomer shift comes out as +4.73 mm/s.", "By Löwdin's projections, Au's d orbitals hold 9.58 electrons. These counts move charge from anions to cations, so they compare only between sites with like neighbours, and to about 0.03 electron.", "The isomer shift is against a source in Pt, from the density at the nucleus by a straight line that is fitted to the measured shifts of 12 sites. It misses those by nearly a fifth of their range, so the shift isn't given as a value."]}, "run_times": {"this_property": ["r²SCAN single point with electric field gradients, 2 runs (4 atoms, 800 eV cutoff): 25 s (18×18×18 k-mesh) and 49 s (24×24×24 k-mesh) on 4 vCPUs (AMD EPYC).", "r²SCAN single point (4 atoms, 15×15×15 k-mesh): 10 s on 4 vCPUs (AMD EPYC).", "Together these used 5.6 vCPU-minutes."]}}